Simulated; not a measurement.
{"formula": "CaY3Mg2", "space_group": "P4/mmm", "property": "altermagnetism and spin splitting", "method": {"name": "r²SCAN", "program": "dft", "known_error": "Its classing of a given order agreed with a second analysis for all 137 antiferromagnets in our tests, so it is as sure as the calculated order and structure."}, "caution": "The crystal's structure or ground state is in some doubt; see the notes after the results.", "structure": {"cell": {"a": 3.81, "c": 12.831}, "sites": [["Ca", "1a", 0, 0, 0], ["Y", "1d", 0.5, 0.5, 0.5], ["Y", "2h", 0.5, 0.5, 0.2091], ["Mg", "2g", 0, 0, 0.3542]], "relaxed_in": "r²SCAN", "starting_structure": "a calculated one from the Alexandria database"}, "values": {"is_altermagnet": false, "largest_spin_moment_within_a_sphere_μB": 0.16}, "ground_state": {"method": "r²SCAN", "program": "dft", "energy_above_hull_meV_per_atom": 52, "magnetic_order": "antiferromagnetic", "kind_of_order_is_decided_in_this_method": false}, "notes_on_the_results": {"notes": ["In the calculated order, spins are parallel out to 3.73 Å, and opposed in half of the Y1–Y1 pairs at 3.81 Å and in half of the Y2–Y2 pairs at 3.81 Å. An element's sites are numbered as they come in the structure. The real crystal's pattern can be another.", "It isn't an altermagnet, since a translation takes one spin's atoms to the other's, which makes the two spins' bands the same at every k-point. None of the orders that were searched is one.", "The remaining notes are on the crystal's structure and ground state.", "The magnetic order is undecided, since the lowest states are too close to rank with confidence. DFT often gives a metal weak moments that the real one lacks, so this one's may not be real.", "In its magnetic order, a distortion strains the crystal by up to 0.5%, which is averaged out in the structure that is given."]}}